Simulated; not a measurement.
{"formula": "TlCuScF6", "space_group": "C2", "property": "relaxed structure and formation energy", "method": {"name": "r²SCAN+U (U = 3 eV on Cu)", "program": "our DFT code", "known_error": "On oxides, oxysalts and halides of mono- and divalent Cu in our tests, each left out of the fit of its elements' energies, it missed measured formation enthalpies by 0.02 eV per atom on average. Its competing phases and elements may have used any of our builds. Put on one zero, their energies agreed within 0.13 meV per atom in nine of ten, but about one magnetic run in fifty ended in another state."}, "notes": ["A learned potential took the relaxation's first steps, and DFT finished it. No distortion of lower symmetry was looked for, except any that an order of spins or orbitals brings, so the crystal may be unstable against one.", "The values with spin–orbit coupling rest on a further run, with no atom moved and the spins started along c. All the others leave it out. In our tests on six compounds, our DFT code and VASP differed by 0.01 eV per atom on average in the coupling's effect on the formation energy.", "The hull is built from a list of measured and predicted phases of these elements, in the same method. Most of those were relaxed by a learned potential and then loosely by DFT, which in a few left the potential's cell as it was.", "The energies of the metals with a U, and of O₂, F₂ and Cl₂, each have a shift that is fitted to measured formation enthalpies.", "A label such as F1 counts that element's sites, in the structure's order.", "Our list of phases has no other structure of this formula, so none was compared.", "In our tests on five chlorides and bromides, the gap in r²SCAN with a U was up to 1.5 eV too narrow. We have tested no fluoride, whose gap may be several eV too narrow.", "r²SCAN+U can choose the wrong magnetic order, or give one to a crystal that really has none.", "Where Cu is beyond divalent, the gap and the moments can be false: r²SCAN with a U gave both to LaCuO₃, whose films are paramagnetic metals (Wang et al., arXiv:2504.07369, 2025)."], "caution": "Some of these results are doubtful; see the notes after them.", "structure": {"cell": {"a": 5.59, "b": 9.225, "c": 5.98, "beta": 91.75}, "sites": [["Tl", "2a", 0, 0, 0], ["Cu", "2b", 0, 0.3297, 0.5], ["Sc", "2b", 0, 0.6667, 0.5], ["F", "4c", 0.1195, 0.4883, 0.6811], ["F", "4c", 0.1681, 0.7997, 0.709], ["F", "4c", 0.1865, 0.1864, 0.6654]], "relaxed_in": "r²SCAN+U (U = 3 eV on Cu)", "before_relaxation": {"source": "a calculated one from the Alexandria database", "space_group": "C2", "cell": {"a": 5.744, "b": 9.349, "c": 5.984, "beta": 92.18}, "sites": [["Tl", "2a", 0, 0, 0], ["Cu", "2b", 0, 0.3286, 0.5], ["Sc", "2b", 0, 0.6667, 0.5], ["F", "4c", 0.1191, 0.4863, 0.682], ["F", "4c", 0.1577, 0.7957, 0.7181], ["F", "4c", 0.1877, 0.1852, 0.6613]]}}, "values": {"formation_energy_eV_per_atom": -2.93, "energy_above_hull_meV_per_atom": 52, "band_gap_eV": 2.74, "gap_is_direct": false, "least_direct_gap_eV": 2.81, "density_g_per_cm3": 4.6, "volume_Å3_per_atom": 17.12, "magnetic_order": "ferromagnetic", "kind_of_order_is_decided_in_this_method": false, "net_moment_μB_per_formula_unit": 1.0, "formation_energy_with_spin_orbit_eV_per_atom": -2.907, "band_gap_with_spin_orbit_eV": 2.73, "dimensions_of_bonding": 3, "is_polar": true, "nearest_neighbours_Å": {"Cu–F": 1.93, "Sc–F": 1.97, "Tl–F": 2.73}, "neighbours": {"Tl": "6 F (2 at 2.73, 2 at 2.81 and 2 at 2.86 Å) [TlF₆ octahedron, angles 79 to 106°]", "Cu": "6 F (2 at 1.93, 2 at 1.94 and 2 at 2.29 Å) [CuF₆ octahedron, uneven bonds, angles 76 to 97°]", "Sc": "6 F (2 at 1.97, 2 at 2.05 and 2 at 2.07 Å) [ScF₆ octahedron, angles 75 to 103°]", "F1": "1 Cu at 1.93 Å, 1 Sc at 2.07 Å (Cu–F–Sc 102°) and 1 Tl at 2.81 Å", "F2": "1 Sc at 1.97 Å, 1 Cu at 2.29 Å (Sc–F–Cu 96°) and 1 Tl at 2.73 Å", "F3": "1 Cu at 1.94 Å, 1 Sc at 2.05 Å (Cu–F–Sc 106°) and 1 Tl at 2.86 Å"}, "shortest_distances_of_other_pairs_Å": {"Cu–Sc": 3.11}, "lowest_mixture_of_other_formulas": [{"formula": "TlSc2F7", "space_group": "Cmmm", "share_of_atoms": 0.556, "formation_energy_eV_per_atom": -3.835, "structure_is_from": "Alexandria"}, {"formula": "TlCuF3", "space_group": "I4/mcm", "share_of_atoms": 0.278, "formation_energy_eV_per_atom": -1.937, "structure_is_from": "our own calculations"}, {"formula": "CuF2", "space_group": "P2_1/c", "share_of_atoms": 0.167, "formation_energy_eV_per_atom": -1.878, "structure_is_from": "the Materials Project"}], "energy_above_that_mixture_meV_per_atom": 52}, "notes_on_the_results": {"notes": ["The lowest orders that were compared lie within 1 meV per magnetic atom of each other, so in this method the crystal would order only below about 10 K, if at all, unless other pairs of spins couple more strongly.", "Through its 6 F, Tl shares corners with 6 Cu and 6 Sc. Through its 6 F, Cu shares edges with 3 Sc, and corners with 6 Tl. Through its 6 F, Sc shares edges with 3 Cu, and corners with 6 Tl.", "The formation energy is relative to hcp Tl, Cu's fitted energy, hcp Sc (ferromagnetic in r²SCAN, unlike the real metal; the moments lower that metal by about 40 meV per Sc atom) and F₂'s fitted energy.", "The magnetic order is undecided, since the lowest states are too close to rank with confidence.", "Occupations of the d shells' natural orbitals, out of 1 for each spin, with U = 3 eV on Cu: Cu, majority 1.00 × 3, 0.99 × 2 and minority 1.00 × 3, 0.99, 0.21.", "The electrons with a U may settle in several states, and this is the lowest that a search found in this cell.", "The band gap runs from the top of the valence bands at a point near k = (0.67, 0, −0.2) in the majority spin to the bottom of the conduction bands at a point near k = (0.67, 0, 0.35) in the other. The least direct gap within one spin lies at a point near k = (0.52, 0, −0.31). Here k is in the reciprocal axes of the conventional cell."]}, "run_times": {"relaxation_and_ground_state": ["The learned potential PET-MAD, first guess at the structure, which DFT may not use (9 atoms): 18 s on 4 vCPUs (AMD EPYC).", "Our DFT code, r²SCAN+U single point, 10 runs: from 11 s (9 atoms, 60 k-points, light settings) to 47 s (18 atoms, 30 k-points, spin-polarised, light settings) on 4 vCPUs (Intel Xeon), summing to 4.2 min.", "Our DFT code, r²SCAN+U single point, 2 runs (18 atoms, 32 k-points, spin-polarised, light settings): 10 to 20 s each on 16 vCPUs (Intel Xeon).", "Our DFT code, r²SCAN+U search for the lowest filling of the orbitals, 2 runs (9 atoms, 3×3×3 k-mesh, spin-polarised, light settings): 22 to 29 s each on 4 vCPUs (Intel Xeon).", "Our DFT code, r²SCAN+U relaxation, 3 runs (spin-polarised): from 10 s (9 atoms, 60 k-points, 7 steps) to 29 s (18 atoms, 120 k-points, 2 steps) on 16 vCPUs (Intel Xeon), summing to 53 s.", "Our DFT code, r²SCAN+U single point with band energies, 3 runs (9 atoms, 240 k-points, spin-polarised): from 17 s (bands at 10 k-points) to 27 s (bands at 28 k-points) on 16 vCPUs (Intel Xeon), summing to 63 s.", "Our DFT code, r²SCAN+U single point with band energies (9 atoms, 45 k-points, bands at 16 k-points, spin-polarised): 36 s on 4 vCPUs (Intel Xeon).", "Our DFT code, r²SCAN+U+SOC single point with band energies (9 atoms, 45 k-points, bands at 16 k-points): 24 s on 16 vCPUs (Intel Xeon).", "Together these used 69 vCPU-minutes."]}}